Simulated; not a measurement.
{"formula": "YScFe4", "space_group": "F-43m", "property": "orbital make-up of the electronic states", "method": {"name": "r²SCAN, with Löwdin's projections of the states", "program": "our DFT code", "known_error": "In our tests on 61 crystals, our DFT code and VASP agreed within 0.05 eV on a centre and 1 point on a share nine times in ten, but another choice of orbitals often changes a share by 10 to 60% of itself, and typically moves a centre by 0.1 eV, or by 0.3 for an early metal's d and 0.7 for a metal's p."}, "notes": ["Our DFT code projects the states on free atoms' orbitals, made orthogonal by Löwdin's method, and our own script averages over energy, so counts and shares are approximate.", "A shell's centre is the mean energy of the middle 80% of its filled states, over all its element's atoms, and its marks are the means around their 10% and 90% points. Its count includes its share of the bonds, so a formally empty shell has one too.", "Energies are from the Fermi level, and states are counted down to −12 eV, or −17 for Y 4d and Sc 3d. A shell may have gaps between its marks, so its centre is a mean and needn't be a level. Weight in a distant band can pull a mark far out, and the centre too.", "Densities of states are of both spins, and are converged to about 5%, except beside narrow peaks and in dips. Those at the Fermi level are averaged over about 0.1 eV, so beside a steep edge they take in its tail.", "The rest of the states lies in shells that aren't named, such as most elements' outer s, or in no orbital, as between the atoms. Most metals' empty p shells aren't projected on, so their neighbours' counts and shares take in part of that weight.", "The d shells of Y and Sc are wide enough to take in part of the neighbours' states, so their weight in the filled states and at the Fermi level can be too high.", "The remaining notes are on the crystal's structure and ground state.", "r²SCAN puts the magnetic metals Cr, Fe and Co too low in energy beside many of their compounds, so one that has been made can seem unstable, most of all where that element is among its competing phases.", "r²SCAN can give a metal moments that are too large, or that the real one lacks, and can choose the wrong order."], "values": {"filled_shells": {"Y 4d": {"electrons_per_atom": 2.5, "centre_eV": -1.78, "lower_mark_eV": -3.9, "upper_mark_eV": -0.2}, "Sc 3d": {"electrons_per_atom": 1.9, "centre_eV": -1.28, "lower_mark_eV": -3.4, "upper_mark_eV": -0.1}, "Fe 3d": {"electrons_per_atom": 6.8, "centre_eV": -1.96, "lower_mark_eV": -3.5, "upper_mark_eV": -0.4}}, "states_at_the_fermi_level_per_eV_per_atom": 1.05, "mean_states_per_eV_per_atom_in_ranges_from_the_fermi_level": {"−1.5 to 0 eV": 1.5, "−0.3 to 0 eV": 1.79, "0 to 0.3 eV": 0.42, "0 to 1.5 eV": 0.52}, "shares_at_the_fermi_level_percent": {"Fe 3d": 52, "Sc 3d": 17, "Y 4d": 11, "the rest": 20}, "states_at_the_fermi_level_per_eV_per_atom_of_its_element": {"Y 4d": 0.69, "Sc 3d": 1.05, "Fe 3d": 0.81}}, "structure": {"cell": {"a": 7.21}, "sites": [["Y", "4a", 0, 0, 0], ["Sc", "4c", 0.25, 0.25, 0.25], ["Fe", "16e", 0.6248, 0.6248, 0.6248]], "relaxed_in": "r²SCAN", "starting_structure": "a calculated one from the Materials Project"}, "ground_state": {"method": "r²SCAN", "program": "our DFT code", "energy_above_hull_meV_per_atom": 44, "magnetic_order": "ferrimagnetic"}, "notes_on_the_results": {"notes": ["Within 1.5 eV of the Fermi level the density of states, per eV and atom and averaged over about 0.1 eV, is highest (2.29) at −0.55 eV. It stays above half of that from −1.03 to −0.03 eV. Within 1.5 eV of the Fermi level it is lowest (0.19) at +0.30 eV."]}, "run_times": {"this_property": ["Our DFT code, r²SCAN single point with density of states (6 atoms, 9×9×9 k-mesh, 16×16×16 k-mesh for the density of states, spin-polarised): 77 s on 4 vCPUs (AMD EPYC)."]}}